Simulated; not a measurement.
{"formula": "SrPt3Al9", "space_group": "R32", "property": "electric field gradients and quadrupole couplings", "method": {"name": "r²SCAN", "program": "dft", "known_error": "These runs use's own PAW data, which differ from the ground state's."}, "notes": ["The gradients are for atoms at rest. Vzz is the tensor's principal value of largest size. A coupling is the size of eQVzz/h, for the isotope's tabulated quadrupole moment Q (Stone, IAEA, INDC(NDS)-0833, 2021). A site's number counts its element's sites in the structure's order.", "Spin–orbit coupling is left out, which can move the gradients at and beside Pt. In our tests it moved some heavy elements' by next to nothing, and Bi's in Bi₂Se₃ by over half.", "We haven't compared a gradient at Pt with measurement, so the known error doesn't cover it."], "caution": "Some of these results are doubtful; see the notes after them.", "structure": {"cell": {"a": 7.523, "c": 28.784}, "sites": [["Sr", "6c", 0, 0, 0.1667], ["Pt", "18f", 0, 0.6602, 0.417], ["Al", "6c", 0, 0, 0.0496], ["Al", "6c", 0, 0, 0.2839], ["Al", "6c", 0, 0, 0.3826], ["Al", "9d", 0.6677, 0, 0], ["Al", "9e", 0.7995, 0, 0.5], ["Al", "18f", 0, 0.3251, 0.569]], "relaxed_in": "r²SCAN", "starting_structure": "a guess, made by putting other elements into another crystal's structure, and relaxing or resizing it with learned potentials"}, "values": {"sites": {"Sr": {"Vzz_1e21_V_per_m2": -0.84, "asymmetry": 0.0, "isotope": "87Sr", "quadrupole_coupling_size_MHz": 6.22, "highest_NQR_line_MHz": 1.04}, "Pt": {"Vzz_1e21_V_per_m2": -2.78, "asymmetry": 0.97, "Vzz_axis": "at 79° to its shortest bond (to Al)"}, "Al1": {"Vzz_1e21_V_per_m2": 0.0}, "Al2": {"Vzz_1e21_V_per_m2": -0.05, "asymmetry": 0.0, "isotope": "27Al", "quadrupole_coupling_size_MHz": 0.164, "highest_NQR_line_MHz": 0.049}, "Al3": {"Vzz_1e21_V_per_m2": 0.2, "asymmetry": 0.0, "isotope": "27Al", "quadrupole_coupling_size_MHz": 0.71, "highest_NQR_line_MHz": 0.213}, "Al4": {"Vzz_1e21_V_per_m2": -6.6, "asymmetry": 0.05, "isotope": "27Al", "quadrupole_coupling_size_MHz": 23.4, "highest_NQR_line_MHz": 7.02}, "Al5": {"Vzz_1e21_V_per_m2": 1.73, "asymmetry": 0.64, "isotope": "27Al", "quadrupole_coupling_size_MHz": 6.15, "highest_NQR_line_MHz": 1.73}, "Al6": {"Vzz_1e21_V_per_m2": 4.32, "asymmetry": 0.09, "isotope": "27Al", "quadrupole_coupling_size_MHz": 15.3, "highest_NQR_line_MHz": 4.59}}}, "ground_state": {"method": "r²SCAN", "program": "dft", "energy_above_hull_meV_per_atom": 0, "magnetic_order": "none"}, "notes_on_the_results": {"notes": ["By Löwdin's projections in the DFT code, Pt's d orbitals hold 8.99 electrons, and dxy + dx²−y² − (dxz + dyz)/2 − dz² is −0.02, with z along the axis of Vzz. These counts move charge from anions to cations, so they compare only between sites with like neighbours, and to about 0.03 electron. A positive imbalance makes Vzz more positive, but uneven p orbitals, which aren't counted, often outweigh it.", "At Al1, Vzz is under 0.005 in size, and is counted as zero.", "The gradient at Pt is what is left of large parts that cancel.", "At Sr, Al2, Al3, Al4, Al5 and Al6, a coarser mesh of k-points may change the gradient by up to a quarter, or by 0.04 × 10²¹ V/m² where it is small.", "Where the asymmetry is near 1, Vzz's sign and axis say little."]}, "run_times": {"this_property": ["r²SCAN single point with electric field gradients (26 atoms, 245 k-points): 2.0 min on 4 vCPUs (Intel Xeon).", "r²SCAN single point with electric field gradients on a coarser k-mesh as a check (26 atoms, 196 k-points): 1.7 min on 4 vCPUs (Intel Xeon).", "r²SCAN single point (26 atoms, 196 k-points): 21 s on 16 vCPUs (AMD EPYC).", "Together these used 21 vCPU-minutes."]}}